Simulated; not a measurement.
{"formula": "PuCoSb", "space_group": "F-43m", "property": "refractive index and optical absorption", "method": {"name": "r²SCAN by independent particles, moved to HSE06's gap, without excitons, local fields, phonons or spin–orbit coupling", "program": "dft", "known_error": "In our test on PbTe, whose gap spin–orbit coupling nearly closes, this method falsely made it a solar cell of 28% efficiency."}, "notes": ["Spin–orbit coupling, which is left out, splits a partly filled f shell, and may change the gap and this spectrum markedly.", "HSE06 can open a false gap in a magnetic chalcogenide, pnictide or intermetallic compound of V, Cr, Fe, Co or Ni that is really a metal, or make a real gap far too wide: in one of our tests three times the measured one.", "The onsets share the error of HSE06's gap. We have no test on such magnets, and in our tests on four magnetic dioxides of actinides HSE06 missed the measured gap by 0.3 eV on average.", "The remaining notes are on the crystal's structure and ground state.", "r²SCAN puts the magnetic metals Cr, Fe and Co too low in energy beside many of their compounds, so one that has been made can seem unstable, most of all where that element is among its competing phases.", "A partly filled 5f shell has several states in r²SCAN, and a calculation can end in one that is up to 0.1 eV per atom above the lowest, with another gap and another ranking of the magnetic orders.", "The ground state's two gaps alone don't show whether spin–orbit coupling has inverted the bands.", "r²SCAN's large moments can open a gap in a chalcogenide or pnictide of Fe, Co or Ni that is really a metal, as FeSe is, though a real gap may also be over twice as wide.", "r²SCAN can choose the wrong magnetic order, or give one to a crystal that really has none."], "caution": "Some of these results are doubtful; see the notes after them.", "structure": {"cell": {"a": 6.392}, "sites": [["Pu", "4a", 0, 0, 0], ["Co", "4c", 0.25, 0.25, 0.25], ["Sb", "4b", 0.5, 0.5, 0.5]], "relaxed_in": "r²SCAN", "starting_structure": "a calculated one from the Alexandria database"}, "values": {"refractive_index_at_long_wavelengths": 4.55, "electronic_permittivity": 20.7, "refractive_index_at_589_nm": 4.77, "abbe_number": null, "onset_of_direct_absorption_at_1_per_μm_eV": 0.85, "onset_above_band_gap_eV": 0.27, "onset_of_direct_absorption_at_10_per_μm_eV": 1.15, "direct_absorption_at_589_nm_per_μm": 56, "efficiency_of_an_ideal_solar_cell_0.5_μm_thick_by_direct_absorption_percent": 14.7}, "ground_state": {"method": "r²SCAN", "program": "dft", "energy_above_hull_meV_per_atom": 126, "magnetic_order": "ferrimagnetic"}, "notes_on_the_results": {"notes": ["Spin–orbit coupling takes much of r²SCAN's gap, so this spectrum, which lacks it, may be far from the real one.", "Every transition is moved up by 0.70 eV, which makes the least direct gap 0.85 eV, as in HSE06. The band gap in HSE06 is 0.58 eV, and without phonons nothing is absorbed between the two.", "The transition across r²SCAN's least direct gap, at Γ, is weak: its Kane energy 2|p|²/m is 0.25 eV, as a mean over polarisations. Several states lie at each end, and the Kane energy is summed over those at one end. The first transition at that point whose mean Kane energy is 1 eV or more lies 1.16 eV higher.", "Up to 8 eV, the mean ε₂, smoothed by 0.1 eV, has peaks of 24 at 1.8 eV, 23 at 2.2 eV and 15 at 4.7 eV.", "Light of 589 nm lies above the direct gap, so the index there is the real part of a complex one, which we haven't tested and which can change fast with the wavelength. The index doesn't rise from 656 nm to 486, where it is 4.33 and 3.28, so it has no Abbe number.", "Sunlight (AM1.5G) offers 63.4 mA/cm² above the band gap of 0.58 eV, of which a film 500 nm thick on a mirror, with no reflection at its front, absorbs 52.2 by direct transitions. With only the radiative loss of a perfect absorber with that gap, a film's efficiency would be 14.7%. That is as uncertain as the absorption near the edge.", "The shift exceeds the gap that it corrects, so the strength of the absorption near the edge is uncertain. Where that absorption is strong, the index is uncertain too, even at long wavelengths. In a magnet one shift for all transitions is crude, and those within an ion's own shell, which colour many such crystals, are missing. With Pu, spin–orbit coupling could lower the edge by anything from almost nothing to about 1.2 eV, and no value from this spectrum is corrected for that. If p, d or f levels of Pu and Sb form a band edge, spin–orbit coupling mixes them, which can brighten a weak or forbidden transition, though not one that parity forbids. r²SCAN misplaces the f levels of Pu, so the transitions from or to them are unreliable.", "The remaining notes are on the crystal's structure and ground state.", "The ground state's moments on plutonium are the spins alone, without the orbital moments that spin–orbit coupling brings. The real moments on plutonium, and their order, may be quite different, or they may vanish."]}, "run_times": {"this_property": ["HSE06 single point with band energies, 3 runs (3 atoms, 5×5×5 k-mesh, spin-polarised): from 22 s (bands at 2 k-points) to 75 s (bands at 4 k-points) on 16 vCPUs, summing to 2.3 min.", "PBEsol+U single point, 2 runs (3 atoms, 4×4×4 k-mesh, spin-polarised): 5 to 7 s each on 4 vCPUs (Intel Xeon).", "PBEsol+U search for the lowest filling of the orbitals (3 atoms, 4×4×4 k-mesh, spin-polarised, light settings): 19 s on 4 vCPUs (Intel Xeon).", "r²SCAN single point with independent-particle optics, 2 runs (3 atoms, 8×8×8 k-mesh, spin-polarised): 21 s (1 k-point for the optics, 22 empty bands) and 1.8 min (31 empty bands, k·p interpolation between the k-points) on 4 vCPUs (Intel Xeon).", "Together these used 47 vCPU-minutes."]}}